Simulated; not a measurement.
{"material": "P-6m2 TaN(10-10) on Pm-3m ScAl₃(100)", "family": "joints between two conductors", "design": {"substrate": "ScAl3", "film": "TaN P-6m2", "fit": 1}, "method": "One abrupt interface between two stoichiometric slabs in vacuum, at 0 K, with the film strained to the substrate. Each crystal was relaxed beforehand in r²SCAN+rVV10 in VASP. The learned potential PET-MAD ranked its faces and endings, and with D3 chose the arrangement, and but for a ferromagnet set the film's thinning and inner displacements and each slab's far face, which DFT holds as they are. r²SCAN+rVV10 in our DFT code (PAW, 480 eV, dipole correction) relaxed up to 6 Å on each side of the interface, and the same atoms of each slab alone, for up to three pairs of endings. The values are those of the pair with the highest work of separation less what its two cuts cost in the potential.", "check_against_measurements": {"summary": "The works were compared with published values for 30 pairs. The 6 pairs of solid elements, whose values rest on estimated surface energies, were 0.27 J/m² off (root mean square), but the 24 of a metal on a carbide, nitride or boride, mostly measured as liquid drops and then raised by 28% (the median by which the solid metals' calculated surface energies exceed their liquids' measured surface tensions), were 1.3 J/m² too high on average, and their differences hardly beat predicting none (1.15 against 1.26 J/m²). The work functions of 41 faces, nearly all of elements, were 0.31 eV off, and 0.11 eV too low on average. Works between other compounds, and the distance, are unchecked. About a fifth of the library was added after this comparison: most of its magnets, ordered alloys and semimetals, every crystal of over 24 atoms, and those with Pr, Nd or a noble gas.", "properties": {"work of separation": {"bar": "missed, with an error in a change of 1.18 J/m², against a bar of 0.45 and 1.44 for predicting no change", "least_change_taken_as_resolved": "1.45 J/m²"}, "contact potential": {"bar": "missed, with an error in a change of 0.41 eV, against a bar of 0.30 and 0.82 for predicting no change", "least_change_taken_as_resolved": "0.45 eV"}}}, "known_limit": "Where a line on other endings gives only their values, their warnings weren't printed. Such an ending may have a field, charge in its bands, next to no gap or rearranged atoms, as about half of those in a test of junctions did.", "warnings": ["Nothing tests whether the two crystals would react, or whether this interface could be grown. Other faces, endings or oxygen contents can give very different values."], "substrate": {"formula": "ScAl3", "space_group": "Pm-3m", "lattice_lengths_A": [4.079, 4.079, 4.079], "face": "(100)", "cells_in_the_ending": 1, "outer_planes_before_relaxing": "Al₂, ScAl at 2.0 Å", "bare_work_function_eV": 4.41}, "film": {"formula": "TaN", "space_group": "P-6m2", "lattice_lengths_A": [2.931, 2.931, 2.881], "face": "(10-10)", "cells_in_the_ending": 1, "outer_planes_before_relaxing": "N, Ta at 0.8 Å, N at 2.5 Å", "bare_work_function_eV": 5.46}, "fit": "2 cells of TaN(10-10) on 1 of ScAl₃(100), with [1-21-3] along [010], in 16.6 Å² and 32 atoms; the film is strained by +0.1% and −1.6% in the plane and +0.5% along its normal", "values": {"work_of_separation_J_per_m2": 2.97, "shortest_distance_across_A": 1.91, "contact_potential_eV": 1.05}, "standard_errors": {}, "definitions": {"work_of_separation_J_per_m2": "The energy to part the interface into two relaxed slabs, with the film still strained.", "shortest_distance_across_A": "The shortest distance between an atom of the substrate and one of the film.", "contact_potential_eV": "The film's work function less the substrate's, on the bare faces that join."}, "search": ["the learned potential PET-MAD, with D3's dispersion, relaxed 32 placings of 2 pairs of endings, and has a work of separation of 3.08 J/m² for this one", "ScAl₃ ends, before relaxing and in one cell of its face, in Al₂, ScAl at 2.0 Å", "TaN ends, before relaxing and in one cell of its face, in N, Ta at 0.8 Å, N at 2.5 Å"], "other_endings": ["in the same DFT with ScAl₃ ending in ScAl, Al₂ at 2.0 Å, which ranks 0.39 J/m² behind: contact potential +1.73 eV and work of separation 2.60 J/m²"], "bonding": "shortest distance across 1.91 Å (N–Al, the film's atom first); contacts within 1.17 times their covalent radii and 0.7 Å of both atoms' shortest: N–Al 12.0 per nm² at 1.91 Å", "structure": {"cell_A": [[4.079, 0.0, 0.0], [0.0, 4.079, 0.0], [0.0, 0.0, 36.0]], "symbols": "Sc Al Al Al Sc Al Al Al Sc Al Al Al Ta N Ta N Ta N Ta N Ta N Ta N Ta N Ta N Ta N Ta N", "substrate_atoms": 12, "positions_from_the_learned_potential_A": [[4.08, 0.0, 6.56], [2.04, 2.04, 6.54], [0.0, 2.04, 8.57], [2.04, 0.01, 8.57], [4.08, 0.0, 10.65], [2.04, 2.04, 10.64], [4.08, 2.04, 12.67], [2.04, 0.0, 12.67], [0.0, 4.08, 14.64], [2.04, 2.04, 14.79], [4.08, 2.04, 16.62], [2.04, 0.0, 16.62], [2.04, 2.05, 29.46], [4.08, 2.05, 28.6], [1.02, 3.07, 26.92], [3.06, 3.07, 26.06], [2.04, 2.05, 24.38], [0.0, 2.05, 23.52], [1.03, 3.07, 21.82], [3.07, 3.07, 20.99], [0.01, 0.01, 19.28], [0.01, 2.05, 18.53], [4.08, 0.01, 29.46], [2.04, 0.01, 28.6], [3.06, 1.03, 26.92], [1.02, 1.03, 26.06], [0.0, 0.01, 24.38], [2.04, 0.01, 23.52], [3.06, 1.03, 21.82], [1.02, 1.02, 20.99], [2.05, 2.05, 19.27], [2.05, 0.01, 18.53]], "relaxed_positions_A": [[4.08, 0.0, 6.56], [2.04, 2.04, 6.54], [0.0, 2.04, 8.57], [2.04, 0.01, 8.57], [4.08, 0.0, 10.65], [2.04, 2.04, 10.64], [4.08, 2.04, 12.67], [2.04, 0.0, 12.67], [0.0, 4.08, 14.69], [2.04, 2.04, 14.76], [4.08, 2.04, 16.67], [2.04, 0.0, 16.67], [2.04, 2.05, 29.47], [4.08, 2.05, 28.62], [1.02, 3.07, 26.94], [3.06, 3.07, 26.08], [2.04, 2.04, 24.39], [0.0, 2.04, 23.54], [1.02, 3.06, 21.84], [3.06, 3.07, 20.99], [0.0, 0.0, 19.3], [0.0, 2.04, 18.58], [4.08, 0.01, 29.47], [2.04, 0.01, 28.62], [3.06, 1.03, 26.94], [1.02, 1.03, 26.08], [0.0, 0.0, 24.39], [2.04, 0.0, 23.54], [3.06, 1.02, 21.84], [1.02, 1.02, 20.99], [2.04, 2.04, 19.29], [2.04, 0.0, 18.58]], "largest_force_eV_per_A": 0.017}, "run_times": ["structure search with the learned potential PET-MAD and D3 (32 atoms): 93 s on 16 vCPUs (AMD EPYC).", "r²SCAN+rVV10 relaxation of a slab in our DFT code, 5 runs (12 to 32 atoms): 16 to 72 s each on 16 vCPUs (AMD EPYC, Intel Xeon).", "r²SCAN+rVV10 single point of a slab in our DFT code, 5 runs (12 to 32 atoms): 5 to 79 s each on 16 vCPUs (AMD EPYC, Intel Xeon)."]}